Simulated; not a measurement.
{"formula": "BiMn2O5", "space_group": "Pbam", "property": "relaxed structure and ground state", "method": {"name": "PBEsol", "program": "dft", "in_general": "The crystal is relaxed with density functional theory in a plane-wave PAW code, using PBEsol, a GGA functional, with spin. DFT starts from a learned potential's guess (PET-MAD or PET-OMat) where that lies near the starting structure, and from the starting structure too where the guess goes far. A few collinear magnetic orders are tried wherever a moment survives, and the relaxation keeps the starting symmetry unless such an order lowers it. All this is at 0 K, for perfectly ordered crystals, without zero-point energy, spin–orbit coupling, a Hubbard U or long-range dispersion forces.", "caveats": ["Spin–orbit coupling, which is left out, may narrow or close this gap. In our tests on 266 insulators with bismuth, pooled over methods from PBE and r²SCAN to hybrids and G₀W₀, it took 0.45 eV off the gap in the median, and up to 1.7."]}, "caution": "Some of these results are doubtful; see the notes after them.", "structure": {"cell": {"a": 7.428, "b": 8.534, "c": 5.687}, "sites": [["Bi", "4g", 0.151, 0.3304, 0], ["Mn", "4e", 0, 0, 0.2605], ["Mn", "4h", 0.0984, 0.647, 0.5], ["O", "4f", 0, 0.5, 0.2851], ["O", "4g", 0.1559, 0.0529, 0], ["O", "4h", 0.1503, 0.0699, 0.5], ["O", "8i", 0.107, 0.7969, 0.255]], "relaxed_in": "PBEsol", "starting_structure": "a measured one from the Crystallography Open Database", "before_relaxation": {"space_group": "Pbam", "cell": {"a": 7.54, "b": 8.534, "c": 5.766}, "sites": [["Bi", "4g", 0.1597, 0.3357, 0], ["Mn", "4e", 0, 0, 0.262], ["Mn", "4h", 0.093, 0.646, 0.5], ["O", "4f", 0, 0.5, 0.281], ["O", "4g", 0.147, 0.075, 0], ["O", "4h", 0.147, 0.082, 0.5], ["O", "8i", 0.114, 0.824, 0.25]]}}, "values": {"volume_Å3_per_atom": 11.27, "density_g_per_cm3": 7.35, "formation_energy_eV_per_atom": -1.633, "band_gap_eV": 0.71, "least_direct_gap_eV": 0.73, "magnetic_order": "antiferromagnetic", "net_spin_moment_μB_per_formula_unit": 0.0, "largest_atomic_spin_moment_μB": 2.9}, "measured": ["Measured at an unlisted temperature: a = 7.540 Å, b = 8.534 Å and c = 5.766 Å (Niizeki and Wachi, Zeitschrift für Kristallographie 127, 173, 1968; COD 9008146). The relaxed volume is 2.8% smaller. In the measured cell, the relaxed fractional coordinates put every atom within 0.24 Å of its measured place. One Mn atom's 5 nearest O in the measured crystal lie at a mean of 2.01 Å, and in the relaxed one the same atoms lie at a mean of 1.91 Å. Either the calculation or the measurement may be at fault, since published coordinates are often much less sure than the cell."], "notes_on_the_results": {"notes": ["Relaxed BiMn₂O₅: space group Pbam, 32 atoms in the primitive cell, 11.27 Å³ per atom, 7.35 g/cm³", "Neighbours: Bi has 8 O at 2.33 to 2.64 Å. Mn1 has 6 O (2 at 1.86, 2 at 1.91 and 2 at 1.93 Å) [MnO₆ octahedron, angles 80 to 97°]. Mn2 has 5 O (2 at 1.89, 2 at 1.90 and 1 at 1.98 Å) [MnO₅ square pyramid]. O1 and O2 have 2 Mn at 1.90 to 1.93 Å (100° apart) and 2 Bi at 2.37 to 2.45 Å. O3 has 3 Mn (2 at 1.86 and 1 at 1.98 Å). O4 has 2 Mn at 1.89 and 1.91 Å (126° apart) and 2 Bi at 2.33 and 2.64 Å. The shortest Mn–Mn distance is 2.72 Å, Bi–Mn 3.32 Å and Bi–Bi 3.66 Å.", "DFT ends in this structure both from the starting structure and from a learned potential's guess.", "Formation energy: −1.633 eV per atom, from rhombohedral Bi (space group R-3m), α-Mn (space group I-43m, taken as ferrimagnetic, unlike the real metal) and O₂ molecules.", "Magnetism: antiferromagnetic, with no net moment. Spins are parallel out to 2.72 Å, and opposed in all of the Mn2–Mn2 pairs at 2.90 Å and in all of the Mn1–Mn1 pairs at 2.96 Å. The moments within atomic spheres, whose radii are about 0.4 of each atom's shortest bond and so grow with it, are Mn1 ±2.17; Mn2 ±2.90 and ±2.86 μB.", "This is the lowest state found from 50 collinear starts. On the structure relaxed from parallel spins, rougher runs with fewer k-points give the states these energies in meV per Mn, by the share of pairs that are opposed: this order (none of Mn1–Mn1 at 2.77 Å, all of Mn2–Mn2 at 2.91 Å, all of Mn1–Mn1 at 2.96 Å, all of Mn1–Mn2 at 3.57 Å and half of Mn2–Mn2 at 4.11 Å), −76; none of Mn1–Mn1 at 2.77 Å, none of Mn2–Mn2 at 2.91 Å, all of Mn1–Mn1 at 2.96 Å, all of Mn1–Mn2 at 3.57 Å and none of Mn2–Mn2 at 4.11 Å, −64; all of Mn1–Mn1 at 2.77 Å, all of Mn2–Mn2 at 2.91 Å, none of Mn1–Mn1 at 2.96 Å, half of Mn1–Mn2 at 3.57 Å and none of Mn2–Mn2 at 4.11 Å, −60; parallel, 0. With each relaxed and with the full k-points, this state lies 90 meV per Mn below parallel spins. The list leaves out further states, from −59 up. In the list, the state at 0 is a metal.", "This order shifts atoms by up to 0.01 Å, which is averaged out in the structure above.", "Band gap (PBEsol): 0.71 eV, indirect. The least direct gap is 0.73 eV. That is in the zone of the magnetic cell, which is twice as large as the crystal's primitive cell and folds its bands. Spin–orbit coupling, which is left out, may narrow or close this gap. In our tests on 266 insulators with bismuth, pooled over methods from PBE and r²SCAN to hybrids and G₀W₀, it took 0.45 eV off the gap in the median, and up to 1.7."]}, "run_times": {"this_calculation": ["The learned potential PET-OMat, first guess at the structure, which DFT may not use (32 atoms): 13 s on 4 vCPUs (AMD EPYC).", "PBEsol single point, 13 runs (32 atoms, spin-polarised): from 23 s (24 k-points) to 51 s (48 k-points, light settings) on 4 vCPUs (AMD EPYC), summing to 7.5 min.", "PBEsol single point, 48 runs (spin-polarised): from 7 s (32 atoms, 48 k-points, light settings) to 4.0 min (64 atoms, 64 k-points) on 16 vCPUs, summing to 24 min.", "PBEsol relaxation, 12 runs (spin-polarised): from 15 s (32 atoms, 120 k-points, 2 steps) to 7.4 min (64 atoms, 75 k-points, 8 steps) on 16 vCPUs, summing to 19 min.", "PBEsol single point with band energies, 2 runs (64 atoms, 64 k-points, spin-polarised): 86 s (bands at 15 k-points) and 2.9 min (bands at 55 k-points) on 16 vCPUs (AMD EPYC).", "Together these used 13 vCPU-hours."]}}